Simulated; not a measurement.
{"material": "amorphous Ge₃₀Sb₁₉Sn₁₂Te₃₉", "nominal_atomic_percent": {"Ge": 30.0, "Sb": 19.0, "Sn": 12.0, "Te": 39.0}, "how_its_cells_were_made": "A learned potential (a NEP) cooled 6 melts of about 100 atoms (starting temperature 1200 K) at 0.7 K/ps, under 0.3 GPa, and another, PET-MAD, annealed them. VASP, in r²SCAN+rVV10 without spin, then relaxed each glass's atoms and volume at 0 K. The melts were cooled under a load, which was chosen to bring six trial glasses near their measured densities. So fast a quench leaves more disorder than a real glass has, and the composition may really crystallise or unmix.", "cell": "Number 3 of 6. One cell's values scatter about the glass's.", "atoms_in_the_cell": {"Ge": 29, "Sb": 18, "Sn": 12, "Te": 38}, "structure": {"method": "A learned potential's quench, last relaxed in r²SCAN+rVV10 by our DFT code.", "cubic_cell_side_angstrom": 14.411, "positions_angstrom": {"Ge": [[13.68, 0.46, 13.23], [5.87, 7.89, 6.52], [2.4, 13.52, 10.02], [2.28, 5.97, 8.33], [14.01, 8.99, 13.2], [7.26, 6.79, 4.55], [1.11, 7.64, 11.73], [3.02, 5.74, 2.22], [5.01, 9.91, 5.24], [0.53, 5.8, 1.47], [0.02, 13.99, 2.69], [4.24, 6.01, 6.71], [10.06, 3.05, 8.65], [4.21, 3.65, 5.91], [11.03, 5.8, 6.6], [1.85, 9.69, 10.61], [5.46, 7.2, 10.62], [11.51, 8.62, 9.66], [12.23, 2.97, 1.62], [13.04, 0.06, 4.7], [8.08, 13.51, 8.63], [7.63, 10.23, 11.65], [0.27, 8.22, 1.08], [13.81, 8.43, 8.75], [0.27, 3.21, 5.09], [5.37, 8.86, 8.83], [4.39, 12.44, 11.05], [0.61, 11.8, 10.32], [6.28, 2.31, 6.55]], "Sb": [[9.43, 7.71, 0.88], [6.72, 7.65, 14.32], [10.0, 11.52, 12.01], [3.73, 10.29, 12.41], [3.26, 4.37, 10.43], [13.95, 11.7, 12.84], [9.71, 6.6, 3.53], [6.46, 10.77, 14.02], [2.04, 11.67, 14.31], [3.14, 14.32, 14.14], [7.89, 7.54, 11.69], [3.52, 6.5, 12.43], [5.71, 13.78, 12.95], [12.86, 11.85, 1.85], [6.27, 11.25, 9.57], [13.91, 11.46, 7.84], [2.74, 8.78, 8.33], [9.66, 2.14, 13.42]], "Sn": [[4.51, 0.64, 2.52], [2.82, 14.28, 7.38], [7.98, 11.02, 3.4], [5.13, 2.22, 11.82], [2.92, 10.6, 3.21], [6.88, 4.51, 0.2], [0.69, 5.68, 6.16], [9.6, 14.12, 2.59], [11.62, 14.12, 10.07], [11.82, 5.28, 12.18], [8.62, 9.18, 7.19], [8.35, 3.16, 3.59]], "Te": [[6.17, 8.71, 3.07], [9.95, 6.58, 8.99], [1.95, 1.04, 11.73], [11.23, 1.9, 4.03], [7.78, 3.62, 11.76], [2.2, 11.09, 6.76], [0.02, 4.66, 13.58], [6.93, 0.74, 4.57], [14.16, 6.1, 10.07], [11.49, 8.45, 12.36], [5.98, 4.86, 3.28], [5.85, 0.81, 8.66], [13.03, 7.66, 6.33], [2.26, 13.57, 3.93], [10.24, 4.94, 0.38], [9.15, 11.45, 0.4], [2.59, 7.12, 4.57], [2.73, 3.2, 3.75], [10.24, 0.54, 7.6], [0.31, 1.7, 1.15], [7.62, 1.48, 0.92], [7.07, 11.53, 6.15], [13.21, 4.92, 3.26], [11.65, 12.24, 4.45], [10.19, 9.14, 4.65], [5.32, 12.22, 2.36], [2.89, 8.37, 0.87], [14.06, 9.59, 3.18], [12.47, 3.77, 7.57], [5.73, 5.01, 9.1], [12.45, 2.22, 11.45], [11.36, 14.21, 0.24], [8.29, 4.04, 6.6], [4.15, 3.59, 14.2], [8.83, 14.09, 11.28], [2.35, 2.79, 7.65], [14.04, 14.36, 7.23], [10.48, 10.93, 8.79]]}}, "density": {"method": "The volume that VASP's r²SCAN+rVV10 gave after the learned potential's quench.", "known_error": "It was about 4% under the measured density in 32 chalcogenide glasses and films.", "g_per_cm3": 5.87}, "thermal_conductivity": {"method": "Calculated by the harmonic theory of Allen and Feldman, in r²SCAN+rVV10 without spin, by our plane-wave PAW DFT code. That relaxed the cell's atoms again at its volume, to 0.003 eV/Å, and found its force constants by perturbation theory, at 300 eV and Γ. They were interpolated to 4×4×4 wavevectors. The long-ranged forces of the Born charges are left out in this cell, where the filled and empty levels at that k-point, which may be a defect's, lie within 0.5 eV, and the levels there are smeared by 0.05 eV. A mode's diffusivity sums its couplings to the others by the heat flux, and we gave that sum's delta function a Gaussian's standard deviation of 0.32 meV, which is four spacings of the lower half of the modes. The modes have Bose–Einstein statistics, and the structure is frozen at every temperature. Anharmonicity, the long free paths of sound waves, any electrons' heat and a film's interfaces are left out.", "known_error": "It usually reads low, and it failed its check on changes. For about 35 chalcogenide glasses and films at room temperature, it gave a median of about 0.75 of the measured value, and 0.6 to 1.15 for eight in ten. Most bulk selenides read about 0.7, as did Ge₂Sb₂Te₅, the best-measured film, while one laboratory's films and two Te-rich glasses mostly read high. It followed the changes among bulk Ge–Ga–Se glasses, but among like tellurides it did worse than assuming none. Other temperatures are unchecked, and many such glasses soften or crystallise below 600 K.", "at_300_k_w_per_m_k": 0.175, "along_x_y_and_z_at_300_k_w_per_m_k": [0.172, 0.185, 0.167], "by_temperature_w_per_m_k": {"100 K": 0.163, "150 K": 0.17, "200 K": 0.173, "250 K": 0.174, "300 K": 0.175, "400 K": 0.175, "500 K": 0.176, "600 K": 0.176}}, "run_times": ["r²SCAN+rVV10 relaxation, perturbation theory and Allen–Feldman sums in our DFT code (97 atoms): 873 s on 16 vCPUs (AMD EPYC)."]}